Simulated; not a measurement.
{"formula": "BaAg2In", "space_group": "R-3m", "property": "relaxed structure and formation energy", "method": {"name": "r²SCAN", "program": "dft", "known_error": "On alloys and other crystals with few anions or none in our tests, it missed measured formation enthalpies by 0.05 eV per atom and volumes by 1.5% on average. Its competing phases and elements may have used any of our builds. Put on one zero, their energies agreed within 0.13 meV per atom in nine of ten, but about one magnetic run in fifty ended in another state."}, "notes": ["A learned potential took the relaxation's first steps, and DFT finished it. No distortion of lower symmetry was looked for, except any that an order of spins or orbitals brings, so the crystal may be unstable against one.", "The hull is built from a list of measured and predicted phases of these elements, in the same method. Most of those were relaxed by a learned potential and then loosely by DFT, which in a few left the potential's cell as it was.", "In our tests the cohesive energies of 22 transition metals missed by 0.4 eV per atom on average, and a compound carries its elements' errors in proportion.", "The states at the Fermi level are averaged over about 0.1 eV.", "The formation energy is relative to bcc Ba, fcc Ag and tetragonal In.", "Our list of phases has no other structure of this formula, so none was compared."], "caution": "Some of these results are doubtful; see the notes after them.", "values": {"formation_energy_eV_per_atom": -0.318, "energy_above_hull_meV_per_atom": 46, "cohesive_energy_eV_per_atom": 2.86, "band_gap_eV": 0.0, "states_at_fermi_level_per_eV_per_atom": 0.5, "unenhanced_sommerfeld_coefficient_mJ_per_K2_per_mol_of_atoms": 1.17, "density_g_per_cm3": 6.72, "volume_Å3_per_atom": 28.92, "magnetic_order": "ferromagnetic", "kind_of_order_is_decided_in_this_method": false, "net_moment_μB_per_formula_unit": 0.3, "dimensions_of_bonding": 3, "is_polar": false, "nearest_neighbours_Å": {"Ag–In": 2.84, "Ba–Ag": 3.35}, "neighbours": {"Ba": "8 Ag (2 at 3.35 and 6 at 3.65 Å) and 6 In at 3.99 Å", "Ag": "3 In at 2.84 Å, 3 Ag at 2.97 Å and 4 Ba (1 at 3.35 and 3 at 3.65 Å)", "In": "6 Ag at 2.84 Å and 6 Ba at 3.99 Å [distorted icosahedron]"}, "lowest_mixture_of_other_formulas": [{"formula": "BaAg5", "space_group": "P6/mmm", "share_of_atoms": 0.5, "formation_energy_eV_per_atom": -0.164, "structure_is_from": "the Materials Project"}, {"formula": "BaIn2", "space_group": "Imma", "share_of_atoms": 0.375, "formation_energy_eV_per_atom": -0.655, "structure_is_from": "the Materials Project"}, {"formula": "BaAg2", "space_group": "P6/mmm", "share_of_atoms": 0.125, "formation_energy_eV_per_atom": -0.291, "structure_is_from": "the Materials Project"}], "energy_above_that_mixture_meV_per_atom": 46}, "structure": {"cell": {"a": 4.842, "c": 17.089}, "sites": [["Ba", "3a", 0, 0, 0], ["Ag", "6c", 0, 0, 0.1962], ["In", "3b", 0, 0, 0.5]], "relaxed_in": "r²SCAN", "before_relaxation": {"source": "a calculated one from the Alexandria database", "space_group": "R-3m", "cell": {"a": 4.896, "c": 17.033}, "sites": [["Ba", "3a", 0, 0, 0], ["Ag", "6c", 0, 0, 0.1993], ["In", "3b", 0, 0, 0.5]]}}, "notes_on_the_results": {"notes": ["The BaAg₂ in the mixture lies 7 meV per atom below a measured form, which is in space group Imma (COD 2009180).", "The relaxed crystal is itself among the listed phases, one from Alexandria.", "The magnetic order is undecided, since no order with opposed spins was tried. DFT often gives a metal weak moments that the real one lacks, so this one's may not be real."]}, "run_times": {"relaxation_and_ground_state": ["The learned potential PET-MAD, first guess at the structure, which DFT may not use (4 atoms): 13 s on 4 vCPUs (Intel Xeon).", "r²SCAN single point, 4 runs (4 atoms): from 6 s (320 k-points, light settings) to 10 s (320 k-points, spin-polarised, light settings) on 4 vCPUs, summing to 33 s.", "r²SCAN relaxation, 2 runs (4 atoms, 320 k-points, spin-polarised, 5 steps): 18 to 22 s each on 4 vCPUs (AMD EPYC).", "r²SCAN relaxation (4 atoms, 1,936 k-points, spin-polarised, 5 steps): 24 s on 16 vCPUs (AMD EPYC).", "r²SCAN single point with band energies (4 atoms, 1,936 k-points, bands at 196 k-points, spin-polarised): 18 s on 16 vCPUs (AMD EPYC).", "Together these used 17 vCPU-minutes."]}}